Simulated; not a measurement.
{"material": "amorphous SiO₂/largely crystalline HfO₂ with an oxide layer of Y, at 10.9×10¹⁴ cations/cm²", "family": "thinner and thicker dipole layers between amorphous silica and largely crystalline hafnia", "design": {"dopant": "Y", "codopant": null, "share": 50, "cations": 12}, "added_cations_1e14_per_cm2": {"Y": 10.88}, "method": "Learned potentials made this structure. NEP89 quenched the two films, and PET-MAD relaxed them, and then, with every mass set to 25 u, melted the middle of the stack at 5000 K, held it at 3200 K for 4.5 ps, cooled it to 1400 K in 9 ps and then to 100 K, and relaxed it. r²SCAN at 500 eV (PAW, Γ point, dipole correction) then relaxed it for up to 12 steps, towards 0.12 eV/Å. Atoms tagged 0 stayed where the potentials put them, and those tagged 2 moved as one body. The undoped stacks' and crystalline oxides' values were calculated beforehand in the DFT code, with the same PAW files. A threshold shift is the vacuum step of a blank, which is the same stack with a layer of HfO₂, less this stack's. The blank's layer has as many cations as this one. What HSE06 adds to the blank is taken from a blank with eight. No cell was tested for whether bonds still join the silica to the hafnia.", "check_against_measurements": "At this dose the method failed its check. With La, Al and Y, mean shifts from the blank were 0.37 V off, where predicting no shift gives 0.29, though the three came out in the measured order. From the stack with no layer, which wasn't the check's zero, they were 0.20 V off. The measured values were interpolated or scaled from other doses, and the other elements and quantities are unchecked at this one. Measured with Y alone, in other stacks: −0.14 V for 0.1 nm of its oxide, and −0.22 V for 0.7 nm (Zheng et al., IEEE Transactions on Electron Devices, 2022).", "limits": "There is no silicon channel, gate metal or fixed charge, and the layer was put at the interface by hand. The potentials have no explicit long-range electrostatics. PET-MAD's energies favour large dipoles more than r²SCAN's do, so it probably exaggerates differences between layers. The slab's free faces can set its gap. The melt's height is fixed by an assumed volume for each oxide, which the added thickness mostly repeats.", "note": "This is one small glass. Its step scatters from glass to glass by 0.6 to 1.2 V, depending on the layer, so only the mean of many is a prediction. A state's shares are as the DFT code divides it among the atoms, and another division would give other shares.", "zero_of_the_shifts": "The blank only adds HfO₂ to HfO₂, which should shift nothing, yet its vacuum step lies 0.41 ± 0.05 V from that of the stack with no layer, for an unknown cause. So the zero of these shifts is unsure by about that much, and those from the blank were mostly more negative than the measured ones.", "threshold_shift_of_all_cells_V": {"mean": -0.667, "standard_error": 0.079, "cells": 128, "mean_from_the_stack_with_no_layer": -0.257}, "r2SCAN": {"vacuum_step_hafnia_less_silica_eV": -0.887, "slab_gap_eV": 3.798, "highest_filled_state_shares": {"O": 0.95, "Si": 0.0, "Hf": 0.01, "Y": 0.04}, "lowest_empty_state_shares": {"O": 0.39, "Si": 0.0, "Hf": 0.61, "Y": 0.0}, "threshold_shift_V": -0.47, "largest_force_left_eV_per_angstrom": 0.077, "dopants": {"Y": {"effective_coordination_number": 5.15, "oxygen_bond_angstrom": 2.251, "share_of_its_oxygens_on_Si": 0.37, "share_of_its_oxygens_on_Hf": 0.53}}, "Si_O_Si_bridges": 42, "oxygens_on_one_Si": 12, "O_O_bonds": 0}, "structure_from_the_learned_potentials": {"cell_angstrom": [10.5, 10.5, 30.0], "elements": "O Si O Si O O O Si Si Si Si O O O O O O O Si O O O O O O O O Si Si O O O Si Si Si Si O O O O O Si O Si Si O O Si O O O Si Si Si O O Si O O O O O O O O O O Si Si O O Si O O O O Hf O Hf O Hf O O O O O O O Hf O O O O Hf O Hf Hf Hf Hf Hf O O O O O O O O Hf Hf O O O O O O O O Hf Hf O O Hf O Hf O O Hf O Hf O Hf O O Hf O Hf O Hf Hf O Hf O O O Y O O Y O O Y O Y O O Y Y O O O O O Y O Y O O Y Y O Y O Y", "tags": "111000110111011110001100110111010010110011110001111000000001000001000001122112111111121221121221221122221211112111222112122222222112112122121122111111111111111111111111111111", "positions_angstrom": [[8.248, 6.846, 11.621], [3.609, 2.131, 12.001], [6.67, 2.604, 9.81], [8.991, 2.382, 6.263], [5.299, 9.043, 7.162], [9.316, 6.219, 5.177], [3.903, 0.85, 12.88], [8.547, 0.664, 11.516], [4.609, 7.704, 7.745], [3.0, 4.148, 14.176], [6.534, 2.843, 11.412], [1.792, 10.062, 9.997], [9.418, 9.768, 7.525], [7.265, 1.54, 12.129], [7.069, 5.499, 9.665], [4.534, 4.505, 14.218], [4.155, 5.24, 9.629], [3.86, 3.095, 8.051], [1.38, 1.75, 6.622], [6.755, 5.609, 5.17], [2.569, 3.106, 12.915], [4.684, 7.719, 9.367], [10.026, 8.776, 5.176], [5.055, 3.831, 5.911], [0.873, 6.428, 11.192], [8.666, 0.999, 9.928], [8.08, 2.36, 7.617], [4.414, 6.589, 10.509], [0.541, 5.045, 10.42], [0.074, 4.078, 11.648], [10.437, 7.407, 7.375], [8.012, 9.57, 11.632], [5.292, 5.45, 5.843], [2.692, 6.386, 6.194], [2.569, 0.776, 9.349], [8.342, 5.941, 8.803], [5.658, 6.326, 11.614], [9.712, 5.404, 9.492], [0.071, 2.704, 6.536], [8.96, 0.892, 5.559], [1.766, 4.38, 9.535], [1.59, 2.131, 16.166], [2.228, 5.573, 13.93], [9.031, 8.291, 11.371], [9.948, 10.167, 6.027], [8.339, 5.241, 7.362], [8.464, 3.611, 5.344], [7.523, 1.556, 8.898], [10.13, 8.367, 12.52], [9.853, 0.911, 12.394], [4.984, 2.969, 11.774], [4.161, 2.634, 6.529], [5.199, 0.071, 7.677], [8.218, 5.172, 5.743], [0.951, 0.298, 6.024], [2.693, 2.35, 5.857], [10.4, 7.28, 5.744], [2.547, 5.174, 7.287], [3.906, 0.121, 8.656], [9.94, 8.575, 9.989], [8.208, 7.57, 8.644], [5.4, 6.366, 7.21], [3.919, 6.022, 5.16], [6.625, 0.3, 8.385], [1.715, 1.569, 8.186], [2.946, 1.849, 10.55], [4.995, 1.237, 6.551], [9.597, 8.398, 8.375], [3.162, 4.442, 8.615], [3.12, 7.67, 7.088], [1.366, 6.71, 5.343], [7.115, 5.706, 11.256], [10.476, 4.244, 19.108], [1.906, 9.642, 24.836], [1.908, 6.145, 24.84], [4.896, 4.847, 18.647], [4.122, 4.496, 20.595], [1.905, 2.642, 24.836], [6.908, 9.577, 19.538], [10.36, 6.102, 21.074], [4.239, 0.772, 20.68], [5.427, 8.105, 18.961], [2.942, 2.29, 20.518], [2.274, 1.747, 17.579], [5.196, 0.178, 15.433], [4.312, 4.395, 22.826], [7.87, 2.901, 17.653], [9.561, 4.4, 22.825], [3.057, 7.893, 24.412], [5.457, 9.536, 21.187], [7.617, 4.543, 19.908], [9.565, 7.892, 22.827], [2.758, 6.22, 20.931], [3.054, 0.893, 24.409], [6.832, 0.895, 23.023], [1.274, 6.077, 19.428], [0.471, 9.643, 23.306], [5.722, 6.144, 23.311], [4.068, 7.85, 20.505], [9.596, 8.096, 20.733], [9.558, 0.899, 22.824], [1.586, 4.395, 23.022], [9.598, 9.647, 24.774], [9.596, 2.647, 24.776], [5.367, 6.149, 21.034], [9.599, 6.144, 24.782], [10.281, 9.726, 16.827], [0.402, 7.898, 19.174], [3.368, 10.223, 14.52], [9.33, 4.188, 20.788], [6.836, 4.396, 23.02], [4.593, 8.784, 13.814], [0.29, 2.648, 21.155], [6.767, 8.158, 15.258], [4.308, 0.894, 22.826], [7.159, 6.144, 24.839], [4.349, 9.645, 24.784], [1.288, 5.642, 17.321], [6.997, 2.512, 19.405], [8.303, 0.895, 24.408], [3.124, 9.7, 20.018], [4.349, 6.142, 24.78], [8.308, 7.894, 24.41], [1.591, 7.894, 23.02], [3.054, 4.392, 24.41], [7.155, 2.646, 24.837], [6.839, 7.893, 23.022], [5.718, 2.646, 23.31], [7.157, 9.643, 24.837], [9.555, 0.794, 20.722], [0.304, 9.665, 21.241], [5.719, 9.643, 23.311], [8.279, 2.436, 20.98], [8.211, 6.03, 17.233], [0.469, 2.645, 23.307], [9.983, 4.349, 14.508], [8.306, 4.395, 24.41], [1.583, 0.894, 23.02], [1.424, 2.613, 19.307], [0.471, 6.145, 23.31], [5.437, 2.841, 21.017], [3.332, 5.613, 17.395], [4.314, 7.9, 22.829], [4.345, 2.644, 24.778], [3.0, 7.144, 18.644], [6.59, 9.911, 14.03], [5.633, 0.876, 19.263], [8.512, 0.038, 14.922], [0.127, 6.142, 13.447], [3.385, 7.131, 11.587], [7.205, 9.57, 17.528], [8.757, 0.896, 16.979], [10.038, 7.495, 15.013], [9.722, 4.56, 16.77], [2.556, 4.387, 19.186], [8.043, 7.761, 19.524], [0.021, 9.609, 14.521], [4.293, 6.688, 13.799], [0.364, 0.883, 19.157], [0.026, 2.449, 16.504], [1.56, 1.099, 14.887], [8.289, 9.692, 21.06], [8.174, 0.776, 19.164], [6.724, 6.133, 18.832], [1.933, 9.171, 13.499], [1.562, 9.615, 18.145], [2.94, 9.478, 16.412], [2.401, 3.477, 15.572], [0.218, 2.735, 13.269], [5.131, 8.8, 16.688], [4.28, 6.719, 16.106], [1.672, 8.524, 11.431], [7.284, 4.231, 11.906], [8.555, 8.043, 16.51]]}, "structure_after_r2SCAN": {"cell_angstrom": [10.5, 10.5, 30.0], "elements": "O Si O Si O O O Si Si Si Si O O O O O O O Si O O O O O O O O Si Si O O O Si Si Si Si O O O O O Si O Si Si O O Si O O O Si Si Si O O Si O O O O O O O O O O Si Si O O Si O O O O Hf O Hf O Hf O O O O O O O Hf O O O O Hf O Hf Hf Hf Hf Hf O O O O O O O O Hf Hf O O O O O O O O Hf Hf O O Hf O Hf O O Hf O Hf O Hf O O Hf O Hf O Hf Hf O Hf O O O Y O O Y O O Y O Y O O Y Y O O O O O Y O Y O O Y Y O Y O Y", "tags": "111000110111011110001100110111010010110011110001111000000001000001000001122112111111121221121221221122221211112111222112122222222112112122121122111111111111111111111111111111", "positions_angstrom": [[8.247, 6.803, 11.567], [3.661, 2.034, 11.911], [6.72, 2.597, 9.791], [8.991, 2.382, 6.263], [5.299, 9.043, 7.162], [9.316, 6.219, 5.177], [3.964, 0.702, 12.693], [8.589, 0.595, 11.448], [4.609, 7.704, 7.745], [3.109, 4.002, 14.088], [6.584, 2.799, 11.391], [1.763, 10.015, 9.928], [9.418, 9.768, 7.525], [7.345, 1.504, 12.079], [7.063, 5.47, 9.635], [4.64, 4.351, 14.091], [4.175, 5.221, 9.606], [3.86, 3.095, 8.051], [1.38, 1.75, 6.622], [6.755, 5.609, 5.17], [2.635, 2.981, 12.852], [4.691, 7.711, 9.366], [10.026, 8.776, 5.176], [5.055, 3.831, 5.911], [0.874, 6.328, 11.175], [8.7, 0.945, 9.868], [8.08, 2.36, 7.617], [4.425, 6.56, 10.488], [0.53, 4.968, 10.38], [0.078, 3.942, 11.546], [10.437, 7.407, 7.375], [8.02, 9.514, 11.566], [5.292, 5.45, 5.843], [2.692, 6.386, 6.194], [2.549, 0.741, 9.324], [8.342, 5.941, 8.803], [5.669, 6.282, 11.58], [9.711, 5.386, 9.467], [0.071, 2.704, 6.536], [8.96, 0.892, 5.559], [1.768, 4.349, 9.499], [1.695, 1.966, 16.012], [2.311, 5.413, 13.901], [9.04, 8.233, 11.335], [9.948, 10.167, 6.027], [8.339, 5.241, 7.362], [8.464, 3.611, 5.344], [7.544, 1.536, 8.883], [10.147, 8.278, 12.458], [9.931, 0.785, 12.272], [5.027, 2.885, 11.713], [4.161, 2.634, 6.529], [5.199, 0.071, 7.677], [8.218, 5.172, 5.743], [0.951, 0.298, 6.024], [2.693, 2.35, 5.857], [10.4, 7.28, 5.744], [2.547, 5.174, 7.287], [3.906, 0.121, 8.656], [9.969, 8.533, 9.969], [8.208, 7.57, 8.644], [5.4, 6.366, 7.21], [3.919, 6.022, 5.16], [6.625, 0.3, 8.385], [1.715, 1.569, 8.186], [2.927, 1.829, 10.494], [4.995, 1.237, 6.551], [9.597, 8.398, 8.375], [3.162, 4.442, 8.615], [3.12, 7.67, 7.088], [1.366, 6.71, 5.343], [7.123, 5.66, 11.226], [10.416, 4.036, 18.804], [1.831, 9.423, 24.492], [1.832, 5.926, 24.496], [4.842, 4.551, 18.335], [4.035, 4.258, 20.274], [1.829, 2.423, 24.492], [6.842, 9.375, 19.24], [10.286, 5.893, 20.741], [4.165, 0.559, 20.345], [5.373, 7.909, 18.655], [2.866, 2.094, 20.237], [2.34, 1.458, 17.398], [5.214, 0.063, 15.254], [4.236, 4.176, 22.483], [7.913, 2.726, 17.384], [9.486, 4.181, 22.481], [2.982, 7.674, 24.068], [5.39, 9.341, 20.856], [7.535, 4.36, 19.592], [9.489, 7.673, 22.483], [2.682, 5.97, 20.641], [2.978, 0.674, 24.065], [6.757, 0.676, 22.679], [1.214, 5.869, 19.104], [0.396, 9.424, 22.963], [5.647, 5.925, 22.967], [3.992, 7.608, 20.189], [9.53, 7.88, 20.388], [9.482, 0.68, 22.48], [1.511, 4.176, 22.678], [9.522, 9.428, 24.431], [9.52, 2.428, 24.432], [5.291, 5.935, 20.682], [9.524, 5.925, 24.438], [10.28, 9.537, 16.607], [0.341, 7.682, 18.836], [3.408, 10.1, 14.346], [9.246, 3.992, 20.457], [6.761, 4.177, 22.677], [4.631, 8.656, 13.676], [0.209, 2.433, 20.824], [6.805, 7.981, 15.016], [4.232, 0.675, 22.482], [7.083, 5.925, 24.495], [4.273, 9.426, 24.44], [1.235, 5.455, 17.031], [6.909, 2.325, 19.096], [8.228, 0.676, 24.064], [3.054, 9.478, 19.721], [4.273, 5.923, 24.436], [8.232, 7.674, 24.066], [1.516, 7.675, 22.676], [2.978, 4.173, 24.066], [7.08, 2.427, 24.493], [6.763, 7.674, 22.678], [5.643, 2.426, 22.966], [7.082, 9.424, 24.493], [9.464, 0.591, 20.401], [0.23, 9.456, 20.882], [5.644, 9.424, 22.967], [8.195, 2.249, 20.663], [8.114, 5.809, 16.944], [0.393, 2.426, 22.963], [10.012, 4.182, 14.355], [8.23, 4.176, 24.066], [1.507, 0.675, 22.676], [1.345, 2.408, 19.021], [0.395, 5.926, 22.967], [5.373, 2.612, 20.691], [3.277, 5.34, 17.092], [4.238, 7.681, 22.485], [4.27, 2.425, 24.435], [2.969, 6.886, 18.377], [6.639, 9.794, 13.884], [5.539, 0.67, 18.917], [8.56, -0.033, 14.711], [0.206, 6.002, 13.401], [3.376, 7.051, 11.556], [7.197, 9.409, 17.24], [8.81, 0.709, 16.787], [10.055, 7.355, 14.881], [9.59, 4.303, 16.563], [2.487, 4.16, 18.857], [7.996, 7.564, 19.139], [0.049, 9.466, 14.391], [4.38, 6.563, 13.716], [0.232, 0.71, 18.805], [0.139, 2.291, 16.344], [1.653, 1.006, 14.689], [8.22, 9.466, 20.743], [8.056, 0.592, 18.895], [6.607, 5.922, 18.504], [1.959, 9.04, 13.363], [1.553, 9.42, 17.903], [2.945, 9.297, 16.195], [2.577, 3.329, 15.525], [0.287, 2.585, 13.152], [5.133, 8.634, 16.453], [4.335, 6.538, 15.96], [1.671, 8.437, 11.331], [7.302, 4.197, 11.888], [8.561, 7.828, 16.361]]}, "run_times": ["melt and quench of 2 cells with the learned potential PET-MAD, 64 runs (174 atoms): 2,222 to 5,512 s each on 4 vCPUs (AMD EPYC, Intel Xeon).", "r²SCAN relaxation, 128 runs (174 atoms): 111 to 937 s each on 16 vCPUs (AMD EPYC, Intel Xeon).", "HSE06 single point, 4 runs (174 atoms): 446 to 554 s each on 16 vCPUs (AMD EPYC)."]}